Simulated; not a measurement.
{"formula": "ReP4", "space_group": "Pbca", "property": "electric field gradients and quadrupole couplings", "method": {"name": "r²SCAN", "program": "dft", "known_error": "In our tests on 74 crystals, 83 quadrupole couplings of various elements lay typically 10% from the measured ones, and within 25% four times in five, though small ones can be far off."}, "notes": ["The gradients are for atoms at rest. Vzz is the tensor's principal value of largest size. A coupling is the size of eQVzz/h, for the isotope's tabulated quadrupole moment Q (Stone, IAEA, INDC(NDS)-0833, 2021). A site's number counts its element's sites in the structure's order. The gradients are calculated with harder PAW data than usual, which can change the gradients at elements other than Re by about a tenth.", "Spin–orbit coupling is left out, which can move the gradients at and beside Re. In our tests it moved some heavy elements' by next to nothing, and Bi's in Bi₂Se₃ by over half."], "caution": "Some of these results are doubtful; see the notes after them.", "values": {"sites": {"Re": {"Vzz_1e21_V_per_m2": 16.2, "asymmetry": 0.96, "Vzz_axis": "at 55° to its shortest bond (to P)", "isotope": "187Re", "quadrupole_coupling_size_MHz": 761, "highest_NQR_line_MHz": 202}, "P1": {"Vzz_1e21_V_per_m2": -8.84, "asymmetry": 0.46}, "P2": {"Vzz_1e21_V_per_m2": -4.87, "asymmetry": 0.43}, "P3": {"Vzz_1e21_V_per_m2": -6.17, "asymmetry": 0.1}, "P4": {"Vzz_1e21_V_per_m2": 5.63, "asymmetry": 0.38}}}, "structure": {"cell": {"a": 6.252, "b": 9.267, "c": 10.877}, "sites": [["Re", "8c", 0.1219, 0.1095, 0.0757], ["P", "8c", 0.0007, 0.2086, 0.4303], ["P", "8c", 0.0618, 0.2169, 0.7355], ["P", "8c", 0.1885, 0.5524, 0.7381], ["P", "8c", 0.2435, 0.5435, 0.4185]], "relaxed_in": "r²SCAN", "starting_structure": "a calculated one from the Materials Project"}, "ground_state": {"method": "r²SCAN", "program": "dft", "energy_above_hull_meV_per_atom": 0, "magnetic_order": "none"}, "notes_on_the_results": {"notes": ["By Löwdin's projections, Re's d orbitals hold 6.37 electrons, and dxy + dx²−y² − (dxz + dyz)/2 − dz² is +0.19, with z along the axis of Vzz. These counts move charge from anions to cations, so they compare only between sites with like neighbours, and to about 0.03 electron. A positive imbalance makes Vzz more positive, but uneven p orbitals, which aren't counted, often outweigh it.", "Where the asymmetry is near 1, Vzz's sign and axis say little.", "The remaining notes are on the crystal's structure and ground state.", "At its size, the gap in r²SCAN is typically 20 to 40% too narrow, by our tests, and can be under half the real one."]}, "run_times": {"this_property": ["r²SCAN single point with electric field gradients (40 atoms, 60 k-points, 800 eV cutoff): 41 s on 16 vCPUs (AMD EPYC).", "r²SCAN single point (40 atoms, 60 k-points): 20 s on 16 vCPUs (AMD EPYC).", "Together these used 16 vCPU-minutes."]}}